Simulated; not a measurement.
{"formula": "Y8CP3S4", "space_group": "R-3m", "property": "orbital make-up of the electronic states", "method": {"name": "r²SCAN, with Löwdin's projections of the states", "program": "our DFT code", "known_error": "In our tests on 61 crystals, our DFT code and VASP agreed within 0.05 eV on a centre and 1 point on a share nine times in ten, but another choice of orbitals often changes a share by 10 to 60% of itself, and typically moves a centre by 0.1 eV, or by 0.3 for an early metal's d and 0.7 for a metal's p."}, "notes": ["Our DFT code projects the states on free atoms' orbitals, made orthogonal by Löwdin's method, and our own script averages over energy, so counts and shares are approximate.", "A shell's centre is the mean energy of the middle 80% of its filled states, over all its element's atoms, and its marks are the means around their 10% and 90% points. Its count includes its share of the bonds, so a formally empty shell has one too.", "Energies are from the Fermi level, and states are counted down to −17 eV. A shell may have gaps between its marks, so its centre is a mean and needn't be a level. Weight in a distant band can pull a mark far out, and the centre too.", "Densities of states are of both spins, and are converged to about 5%, except beside narrow peaks and in dips. Those at the Fermi level are averaged over about 0.1 eV, so beside a steep edge they take in its tail.", "The rest of the states lies in shells that aren't named, such as most elements' outer s, or in no orbital, as between the atoms. Most metals' empty p shells aren't projected on, so their neighbours' counts and shares take in part of that weight.", "The d shell of Y is wide enough to take in part of the neighbours' states, so its weight in the filled states and at the Fermi level can be too high."], "structure": {"cell": {"a": 7.835, "c": 19.286}, "sites": [["Y", "6c", 0, 0, 0.2526], ["Y", "18h", 0.1571, 0.8429, 0.0764], ["C", "3a", 0, 0, 0], ["P", "9e", 0.5, 0, 0], ["S", "3b", 0, 0, 0.5], ["S", "9d", 0.5, 0, 0.5]], "relaxed_in": "r²SCAN", "starting_structure": "a calculated one from the Alexandria database"}, "values": {"filled_shells": {"Y 4d": {"electrons_per_atom": 2.0, "centre_eV": null, "lower_mark_eV": null, "upper_mark_eV": -0.7}, "C 2p": {"electrons_per_atom": 3.4, "centre_eV": -2.14, "lower_mark_eV": -2.9, "upper_mark_eV": -1.8}, "P 3p": {"electrons_per_atom": 3.9, "centre_eV": -3.27, "lower_mark_eV": -4.5, "upper_mark_eV": -2.4}, "S 3p": {"electrons_per_atom": 4.7, "centre_eV": -4.94, "lower_mark_eV": -5.9, "upper_mark_eV": -3.5}}, "states_at_the_fermi_level_per_eV_per_atom": 0.29, "mean_states_per_eV_per_atom_in_ranges_from_the_fermi_level": {"−1.5 to 0 eV": 0.12, "−0.3 to 0 eV": 0.24, "0 to 0.3 eV": 0.28, "0 to 1.5 eV": 0.38}, "shares_at_the_fermi_level_percent": {"Y 4d": 81, "S 3p": 6, "P 3p": 5, "C 2p": 2, "the rest": 6}, "states_at_the_fermi_level_per_eV_per_atom_of_its_element": {"Y 4d": 0.47, "C 2p": 0.082, "P 3p": 0.085, "S 3p": 0.068}}, "ground_state": {"method": "r²SCAN", "program": "our DFT code", "energy_above_hull_meV_per_atom": 23, "magnetic_order": "none"}, "notes_on_the_results": {"notes": ["Part of Y 4d lies far down, among the s bands, which pull its lower mark down to −10.3 eV, and can pull its centre too, which comes out at −3.89 eV, so neither is given as a value.", "Within 1.5 eV of the Fermi level the density of states, per eV and atom and averaged over about 0.1 eV, is highest (0.54) at the upper end of that range. Within 1.5 eV of the Fermi level it is lowest (0.008) at −1.45 eV."]}, "run_times": {"this_property": ["Our DFT code, r²SCAN single point with density of states (16 atoms, 6×6×6 k-mesh, 10×10×10 k-mesh for the density of states): 24 s on 16 vCPUs (AMD EPYC)."]}}